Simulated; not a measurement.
{"formula": "MgTi2NiPt2Zn2", "space_group": "P-4m2", "property": "electric field gradients and quadrupole couplings", "method": {"name": "r²SCAN", "program": "our DFT code", "known_error": "These runs use our DFT code's usual PAW data, as the ground state did."}, "notes": ["The gradients are for atoms at rest. Vzz is the tensor's principal value of largest size. A coupling is the size of eQVzz/h, for the isotope's tabulated quadrupole moment Q (Stone, IAEA, INDC(NDS)-0833, 2021). A site's number counts its element's sites in the structure's order.", "Spin–orbit coupling is left out, which can move the gradients at and beside Pt. In our tests it moved some heavy elements' by next to nothing, and Bi's in Bi₂Se₃ by over half."], "caution": "Some of these results are doubtful; see the notes after them.", "structure": {"cell": {"a": 4.314, "c": 6.241}, "sites": [["Mg", "1a", 0, 0, 0], ["Ti", "2g", 0, 0.5, 0.2684], ["Ni", "1c", 0.5, 0.5, 0.5], ["Pt", "1b", 0.5, 0.5, 0], ["Pt", "1d", 0, 0, 0.5], ["Zn", "2g", 0, 0.5, 0.7431]], "relaxed_in": "r²SCAN", "starting_structure": "a calculated one from the Open Quantum Materials Database"}, "values": {"sites": {"Mg": {"Vzz_1e21_V_per_m2": 0.31, "asymmetry": 0.01, "isotope": "25Mg", "quadrupole_coupling_size_MHz": 1.51, "highest_NQR_line_MHz": 0.453}, "Ti": {"Vzz_1e21_V_per_m2": -0.6, "asymmetry": 0.03, "isotope": "49Ti", "quadrupole_coupling_size_MHz": 3.61, "highest_NQR_line_MHz": 0.773}, "Ni": {"Vzz_1e21_V_per_m2": -1.46, "asymmetry": 0.03, "isotope": "61Ni", "quadrupole_coupling_size_MHz": 5.72, "highest_NQR_line_MHz": 2.86}, "Pt1": {"Vzz_1e21_V_per_m2": 12.7, "asymmetry": 0.0, "Vzz_axis": "along c"}, "Pt2": {"Vzz_1e21_V_per_m2": -13.4, "asymmetry": 0.0, "Vzz_axis": "along c"}, "Zn": {"Vzz_1e21_V_per_m2": -1.08, "asymmetry": 0.48, "isotope": "67Zn", "quadrupole_coupling_size_MHz": 3.19, "highest_NQR_line_MHz": 0.918}}}, "ground_state": {"method": "r²SCAN", "program": "our DFT code", "energy_above_hull_meV_per_atom": 89, "magnetic_order": "antiferromagnetic"}, "notes_on_the_results": {"notes": ["By Löwdin's projections in our DFT code, Pt1's d orbitals hold 9.09 electrons, and dxy + dx²−y² − (dxz + dyz)/2 − dz² is +0.01, with z along the axis of Vzz; Pt2's d orbitals hold 9.02 electrons, and dxy + dx²−y² − (dxz + dyz)/2 − dz² is −0.01, with z along the axis of Vzz. These counts move charge from anions to cations, so they compare only between sites with like neighbours, and to about 0.03 electron. A positive imbalance makes Vzz more positive, but uneven p orbitals, which aren't counted, often outweigh it.", "The gradient at Pt1 and Pt2 is what is left of large parts that cancel.", "The gradient at Ni is less sure than the known error says. In our repeats of gradients over 0.3 × 10²¹ V/m² that passed our other checks, our DFT code's and VASP's sizes differed by over a quarter at 17 of 48 sites of Ni, against 4% of the sites of most other elements.", "At Mg, Ti, Ni and Zn, a coarser mesh of k-points may change the gradient by up to a quarter, or by 0.04 × 10²¹ V/m² where it is small.", "We haven't compared a gradient at Pt1 and Pt2 with measurement, so the known error doesn't cover it.", "The gradients are those of the magnetic state, whose order, uneven filling of the orbitals or slight distortion can give a site a gradient or an asymmetry that the structure's symmetry forbids. Where it makes a site's atoms differ, the largest is given. Vzz runs from −0.60 to −0.54 at Ti. An NQR line leaves out the hyperfine field of that order, which would split it.", "The remaining notes are on the crystal's structure and ground state.", "Only some starts reach its moments, and DFT often gives such a metal moments that the real one lacks, so this one's may not be real."]}, "run_times": {"this_property": ["Our DFT code, r²SCAN single point with electric field gradients (16 atoms, 864 k-points, spin-polarised): 5.2 min on 16 vCPUs (Intel Xeon).", "Our DFT code, r²SCAN single point with electric field gradients on a coarser k-mesh as a check (16 atoms, 384 k-points, spin-polarised): 3.3 min on 16 vCPUs (Intel Xeon).", "Our DFT code, r²SCAN single point (16 atoms, 384 k-points, spin-polarised): 64 s on 16 vCPUs (AMD EPYC).", "Together these used 2.5 vCPU-hours."]}}